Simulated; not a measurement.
{"formula": "HgZr2Br4", "space_group": "C2/m", "property": "band gap", "method": {"name": "HSE06, without phonons or spin–orbit coupling, but for the values that name the coupling", "program": "dft", "known_error": "In our tests on 150 semiconductors to which it gave 1 to 4 eV, HSE06 missed the measured gap by 0.3 eV on average, and was up to about 1 eV too narrow in ionic ones."}, "notes": ["HSE06's band edges were sought on its k-mesh, at points where the ground state's bands lie at or near their edges, and where its own levels pointed to a narrower gap. So a place that symmetry doesn't fix is usually taken from those bands, and is only rough.", "The change that spin–orbit coupling makes to the gap is from HSE06 made self-consistent with it.", "Coordinates of k are in the reciprocal axes of the conventional cell."], "caution": "The crystal's structure or ground state is in some doubt; see the notes after the results.", "structure": {"cell": {"a": 18.86, "b": 3.464, "c": 6.436, "beta": 90.46}, "sites": [["Hg", "2a", 0, 0, 0], ["Zr", "4i", 0.253, 0, 0.3052], ["Br", "4i", 0.1407, 0, 0.5741], ["Br", "4i", 0.3319, 0, 0.9259]], "relaxed_in": "r²SCAN+rVV10", "starting_structure": "a calculated one from the Alexandria database"}, "values": {"band_gap_eV": 1.0, "gap_type": "indirect, but nearly direct", "valence_top_at": "near k = (0, 0.19, 0)", "conduction_bottom_at": "near k = (0.99, 0.17, −0.5)", "least_direct_gap_eV": 1.01, "least_direct_gap_at": "near k = (0, 0.19, 0)", "band_gap_with_spin_orbit_eV": 0.99, "least_direct_gap_with_spin_orbit_eV": 1.01}, "ground_state": {"method": "r²SCAN+rVV10", "program": "dft", "energy_above_hull_meV_per_atom": 81, "band_gap_eV": 0.59, "band_gap_with_spin_orbit_eV": 0.59, "magnetic_order": "none"}, "notes_on_the_results": {"notes": ["The remaining notes are on the crystal's structure and ground state.", "The crystal's relaxation moved far from the starting structure."]}, "run_times": {"this_property": ["HSE06 single point with band energies, 2 runs (7 atoms): 11 s (25 k-points, bands at 2 k-points) and 21 s (100 k-points, bands at 5 k-points) on 16 vCPUs (Intel Xeon).", "HSE06+SOC single point with band energies (7 atoms, 25 k-points, bands at 2 k-points): 65 s on 16 vCPUs (Intel Xeon).", "Together these used 26 vCPU-minutes."]}}